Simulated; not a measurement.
{"formula": "Cr2FeC", "space_group": "Pnma", "property": "orbital make-up of the electronic states", "method": {"name": "r²SCAN, with Löwdin's projections of the states", "program": "our DFT code", "known_error": "In our tests on 61 crystals, our DFT code and VASP agreed within 0.05 eV on a centre and 1 point on a share nine times in ten, but another choice of orbitals often changes a share by 10 to 60% of itself, and typically moves a centre by 0.1 eV, or by 0.3 for an early metal's d and 0.7 for a metal's p."}, "notes": ["Our DFT code projects the states on free atoms' orbitals, made orthogonal by Löwdin's method, and our own script averages over energy, so counts and shares are approximate.", "A shell's centre is the mean energy of the middle 80% of its filled states, over all its element's atoms, and its marks are the means around their 10% and 90% points. Its count includes its share of the bonds, so a formally empty shell has one too.", "Energies are from the Fermi level, and states are counted down to −12 eV, or −17 for Cr 3d and C 2p. A shell may have gaps between its marks, so its centre is a mean and needn't be a level. Weight in a distant band can pull a mark far out, and the centre too.", "Densities of states are of both spins, and are converged to about 5%, except beside narrow peaks and in dips. Those at the Fermi level are averaged over about 0.1 eV, so beside a steep edge they take in its tail.", "The rest of the states lies in shells that aren't named, such as most elements' outer s, or in no orbital, as between the atoms. Most metals' empty p shells aren't projected on, so their neighbours' counts and shares take in part of that weight.", "The remaining notes are on the crystal's structure and ground state.", "r²SCAN puts the magnetic metals Cr, Fe and Co too low in energy beside many of their compounds, so one that has been made can seem unstable, most of all where that element is among its competing phases.", "r²SCAN can give a metal moments that are too large, or that the real one lacks, and can choose the wrong order."], "caution": "The crystal's structure or ground state is in some doubt; see the notes after the results.", "structure": {"cell": {"a": 5.205, "b": 6.686, "c": 4.64}, "sites": [["Cr", "8d", 0.1851, 0.0655, 0.1669], ["Fe", "4c", 0.0387, 0.25, 0.6711], ["C", "4c", 0.372, 0.25, 0.4619]], "relaxed_in": "r²SCAN", "starting_structure": "a calculated one, made by putting other elements into a structure from the Materials Project or the Crystallography Open Database and relaxing it with the learned potential PET-OMat"}, "values": {"filled_shells": {"Cr 3d": {"electrons_per_atom": 5.0, "centre_eV": -2.45, "lower_mark_eV": -5.6, "upper_mark_eV": -0.6}, "Fe 3d": {"electrons_per_atom": 6.7, "centre_eV": -2.49, "lower_mark_eV": -4.9, "upper_mark_eV": -0.6}, "C 2p": {"electrons_per_atom": 3.5, "centre_eV": -5.1, "lower_mark_eV": -6.8, "upper_mark_eV": -2.2}}, "states_at_the_fermi_level_per_eV_per_atom": 0.57, "mean_states_per_eV_per_atom_in_ranges_from_the_fermi_level": {"−1.5 to 0 eV": 0.92, "−0.3 to 0 eV": 0.65, "0 to 0.3 eV": 0.59, "0 to 1.5 eV": 0.76}, "shares_at_the_fermi_level_percent": {"Cr 3d": 56, "Fe 3d": 33, "C 2p": 5, "the rest": 6}, "states_at_the_fermi_level_per_eV_per_atom_of_its_element": {"Cr 3d": 0.65, "Fe 3d": 0.74, "C 2p": 0.11}}, "ground_state": {"method": "r²SCAN", "program": "our DFT code", "energy_above_hull_meV_per_atom": 131, "magnetic_order": "ferrimagnetic"}, "notes_on_the_results": {"notes": ["Within 1.5 eV of the Fermi level the density of states, per eV and atom and averaged over about 0.1 eV, is highest (1.18) at −1.20 eV. Within 1.5 eV of the Fermi level it is lowest (0.57) at the Fermi level.", "The remaining notes are on the crystal's structure and ground state.", "In its magnetic order, a distortion strains the crystal by up to 0.9% and shifts atoms by up to 0.06 Å, which is averaged out in the structure that is given."]}, "run_times": {"this_property": ["Our DFT code, r²SCAN single point with density of states (16 atoms, 336 k-points, 1,820-point k-mesh for the density of states, spin-polarised): 2.3 min on 16 vCPUs (AMD EPYC)."]}}